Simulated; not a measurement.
{"formula": "SrNiCr2O8", "space_group": "R-3", "property": "band gap", "method": {"name": "HSE06, without phonons or spin–orbit coupling", "program": "dft", "known_error": "In our tests on 44 magnetic insulators of 3d metals, HSE06 missed the measured gap, mostly an edge of absorption, by 0.7 eV on average, and was usually too wide."}, "notes": ["The least direct gap is taken within one spin.", "HSE06's band edges were sought on its k-mesh, at points where the ground state's bands lie at or near their edges, and where its own levels pointed to a narrower gap. So a place that symmetry doesn't fix is usually taken from those bands, and is only rough.", "Excitations within a partly filled d shell can absorb light far below this gap.", "Coordinates of k are in the reciprocal axes of the conventional cell.", "The remaining notes are on the crystal's structure and ground state.", "r²SCAN+U can choose the wrong magnetic order, or give one to a crystal that really has none."], "caution": "The crystal's structure or ground state is in some doubt; see the notes after the results.", "structure": {"cell": {"a": 4.917, "c": 21.141}, "sites": [["Sr", "3a", 0, 0, 0], ["Ni", "3b", 0, 0, 0.5], ["Cr", "6c", 0, 0, 0.2458], ["O", "6c", 0, 0, 0.3233], ["O", "18f", 0.0095, 0.3504, 0.8903]], "relaxed_in": "r²SCAN+U (U = 2.4 eV on Ni and 1 eV on Cr)", "starting_structure": "a calculated one from the Alexandria database"}, "values": {"band_gap_eV": 3.63, "gap_type": "between opposite spins", "valence_top_at": "zone-boundary point k = (0, 0.5, 1)", "conduction_bottom_at": "near k = (0.45, −0.26, 0.5)", "least_direct_gap_eV": 3.67, "least_direct_gap_at": "zone-boundary point k = (0, 0.5, 1)", "sizes_of_the_largest_moments_within_atomic_spheres_μB": {"Ni": 1.7}}, "ground_state": {"method": "r²SCAN+U", "program": "dft", "energy_above_hull_meV_per_atom": 57, "band_gap_eV": 2.58, "magnetic_order": "ferromagnetic", "kind_of_order_is_decided_in_this_method": false}, "notes_on_the_results": {"notes": ["The valence top is in the majority spin, and the conduction bottom in the other.", "The remaining notes are on the crystal's structure and ground state.", "The magnetic order is undecided, since the lowest states are too close to rank with confidence."]}, "run_times": {"this_property": ["HSE06 single point with band energies (12 atoms, 49 k-points, bands at 4 k-points, spin-polarised): 30 s on 16 vCPUs (AMD EPYC)."]}}